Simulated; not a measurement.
{"subject": "Segregation of Cu to the coincidence interface of Ir(111) with bcc Ta(110)", "series": ["Guests at the coincidence interface of Ir(111) with bcc Ta(110), in which the guest changes", "Cu at the interfaces of Ir (fcc), in which the other material or the faces that meet changes"], "method": "Plane-wave PAW r²SCAN, at a cutoff of 570 eV, with no spin–orbit coupling, zero-point energy or entropy. The periodic cell has 112 sites and one guest for every 0.77 nm² of the interface, 8.2 Å from its images. Its size is fixed, and its second interface, whose atoms are held, is 13.4 Å away across the Ir. The learned potential PET-MAD proposed forms at the interface from 27 starts. r²SCAN relaxed 7 of those forms, mostly the likeliest to be lowest. The perfect crystal, in a cell of 108 sites, was searched likewise. The starts had the guest both on sites and in holes, and an atom that it replaces goes to the perfect crystal. A guest beside a vacancy wasn't tried, and a large one may lie lower there. Nor was it tried on the sites of the Ta or inside that, where it may lie lower. Relaxations ran to 0.015 eV/Å, looser than the program's default, on 5 k-points with a Gaussian smearing of 0.25 eV. Each energy is a single point on 33 k-points, at a smearing of 0.15 eV, with a search for lower electronic states, extrapolated to no smearing. In those the program solves a few k-points and interpolates to the rest, which isn't its default, and the search's trials take a coarser mesh. The other cells' meshes are about as dense. The other methods are such single points on r²SCAN's lowest structures, scaled to their own volume of Ir: PBEsol (360 eV, lengths × 0.9959) and RPBE (360 eV, lengths × 1.011). Neighbours are an element's atoms up to 1.25 times as far as its nearest. A segregation energy is a form's energy less that of the guest's lowest form in the perfect crystal, so a negative one means that the interface binds it. Whether the guest would dissolve or precipitate isn't tested.", "known_errors": "In our tests on 6 cases at interfaces, twice the area moved the lowest segregation energy by 0.04 eV on average (8% of the mean size, and at most 0.11 eV), and the change in the work of separation by 0.07 eV on average (8% of the mean size, and at most 0.18 eV). Harder searches on other potentials found a form over 0.05 eV lower, in the bulk or at the interface, in none of 20 random cases, and on the faces in 4 of 20. None of those tests had a compound wire or SiO2. ", "lab_check": "Too few measurements could be compared to pass or fail our segregation energies at interfaces. Against the only one, a loosely measured enthalpy at Al's interface with Al₂O₃, r²SCAN bound the guest too weakly, by 57% of the measured size.", "clean_interface": {"method": "r²SCAN", "surface_cells_of_wire_and_partner": [6, 5], "angle_between_their_shortest_lattice_vectors_deg": 19.5, "wire_strain_percent": 0, "partner_principal_strains_percent": [0.8, -1.3], "wire_thickness_A": 13.4, "partner_thickness_A": 9.3, "wire_atoms_in_a_full_layer": 12, "wire_atoms_added_at_the_interface": 0, "wires_outer_layers": [{"atoms": 12, "spacing_from_the_partners_first_layer_A": 2.3}], "pairs_across_the_interface": {"Ir-Ta": {"shortest_A": 2.51, "within_3.73_A": {"pairs_per_nm2": 52.1, "mean_A": 3.0}}}, "work_of_separation_J_m2": 5.7, "work_of_parting_one_layer_within_the_wire_J_m2": 3.67, "found_by": "learned potentials' searches over translations and the number of the wire's atoms, with the lowest forms relaxed in r²SCAN. The orientation and termination were chosen, and the interface was kept sharp."}, "in_the_perfect_crystal": [{"form": "in place of Ir", "r²SCAN": {"site_without_the_guest": {"neighbours": "12 Ir at a mean 2.72 Å", "Voronoi_volume_A3": 14.2}, "guest_to_neighbours_A": {"Ir": [2.71, 2.71, 2.71, 2.71, 2.71, 2.72, 2.72, 2.72, 2.72, 2.72, 2.72, 2.72]}, "guest_Voronoi_volume_A3": 14.2, "largest_move_of_the_host_A": 0.02, "guest_Bader_charge_e": 0.39}}], "at_the_interface": [{"form": "in place of Ir, 3.4 Å from the plane (the tightest site)", "such_places_per_nm2": 2.6, "r²SCAN": {"site_without_the_guest": {"neighbours": "12 Ir at a mean 2.72 Å", "Voronoi_volume_A3": 14.2}, "guest_to_neighbours_A": {"Ir": [2.65, 2.65, 2.68, 2.68, 2.7, 2.71, 2.72, 2.75, 2.76, 2.76, 2.78, 2.87]}, "guest_Voronoi_volume_A3": 14.3, "largest_move_of_the_host_A": 0.1, "guest_Bader_charge_e": 0.38, "segregation_energy_eV": -0.2}}, {"form": "in place of Ir, 3.4 Å from the plane", "such_places_per_nm2": 2.6, "r²SCAN": {"site_without_the_guest": {"neighbours": "12 Ir at a mean 2.73 Å", "Voronoi_volume_A3": 14.4}, "guest_to_neighbours_A": {"Ir": [2.69, 2.69, 2.7, 2.71, 2.72, 2.73, 2.74, 2.74, 2.75, 2.76, 2.8, 2.8]}, "guest_Voronoi_volume_A3": 14.5, "largest_move_of_the_host_A": 0.06, "guest_Bader_charge_e": 0.38, "segregation_energy_eV": -0.16}}, {"form": "in place of Ir, 3.4 Å from the plane", "such_places_per_nm2": 2.6, "r²SCAN": {"site_without_the_guest": {"neighbours": "12 Ir at a mean 2.73 Å", "Voronoi_volume_A3": 14.3}, "guest_to_neighbours_A": {"Ir": [2.68, 2.7, 2.7, 2.71, 2.72, 2.73, 2.73, 2.73, 2.74, 2.76, 2.76, 2.79]}, "guest_Voronoi_volume_A3": 14.4, "largest_move_of_the_host_A": 0.04, "guest_Bader_charge_e": 0.38, "segregation_energy_eV": -0.14}}, {"form": "in place of Ir, 3.4 Å from the plane", "such_places_per_nm2": 2.6, "r²SCAN": {"site_without_the_guest": {"neighbours": "12 Ir at a mean 2.72 Å", "Voronoi_volume_A3": 14.2}, "guest_to_neighbours_A": {"Ir": [2.66, 2.68, 2.69, 2.7, 2.71, 2.71, 2.71, 2.73, 2.74, 2.74, 2.76, 2.78]}, "guest_Voronoi_volume_A3": 14.2, "largest_move_of_the_host_A": 0.08, "guest_Bader_charge_e": 0.38, "segregation_energy_eV": -0.12}}, {"form": "in place of Ir, 3.4 Å from the plane", "such_places_per_nm2": 2.6, "r²SCAN": {"site_without_the_guest": {"neighbours": "12 Ir at a mean 2.72 Å", "Voronoi_volume_A3": 14.3}, "guest_to_neighbours_A": {"Ir": [2.67, 2.67, 2.68, 2.68, 2.7, 2.71, 2.72, 2.73, 2.74, 2.77, 2.77, 2.84]}, "guest_Voronoi_volume_A3": 14.2, "largest_move_of_the_host_A": 0.07, "guest_Bader_charge_e": 0.38, "segregation_energy_eV": -0.04}}, {"form": "in place of Ir, 3.4 Å from the plane", "such_places_per_nm2": 2.6, "r²SCAN": {"site_without_the_guest": {"neighbours": "12 Ir at a mean 2.73 Å", "Voronoi_volume_A3": 14.4}, "guest_to_neighbours_A": {"Ir": [2.68, 2.69, 2.72, 2.72, 2.72, 2.73, 2.74, 2.75, 2.75, 2.76, 2.76, 2.83]}, "guest_Voronoi_volume_A3": 14.5, "largest_move_of_the_host_A": 0.07, "guest_Bader_charge_e": 0.38, "segregation_energy_eV": 0.0}}, {"form": "in place of Ir, 1.1 Å from the plane (the roomiest site)", "such_places_per_nm2": 2.6, "r²SCAN": {"site_without_the_guest": {"neighbours": "1 Ta at a mean 2.51 Å and 9 Ir at a mean 2.75 Å", "Voronoi_volume_A3": 15.2}, "guest_to_neighbours_A": {"Ta": [2.54], "Ir": [2.57, 2.65, 2.65, 2.68, 2.69, 2.7, 2.71, 2.77, 2.81]}, "guest_Voronoi_volume_A3": 14.7, "largest_move_of_the_host_A": 0.19, "guest_Bader_charge_e": 0.17, "segregation_energy_eV": 0.13}}], "lowest_form": {"segregation_energy_eV": {"r²SCAN": -0.2, "PBEsol": -0.19, "RPBE": -0.19}, "agreement": "The methods agree on the sign. In r²SCAN, PBEsol and RPBE the interface binds the guest. They span 0.01 eV, or 5% of the largest."}, "cohesion": {"method": "The cell is parted between its two materials by 13 Å of vacuum, with a dipole correction, and relaxed. The change in the work of separation is the guest's energy on the faces less that in its lowest form at the interface (Rice and Wang's measure), so a positive one strengthens it and a negative one embrittles it. This is ideal brittle parting, with no plasticity, and it matters only as far as the guest gathers there. r²SCAN relaxed 5 of the potential's forms on the faces. The two materials stay joined at the cell's second interface.", "lab_check": "This sort missed its lab check, of the sign of a guest's effect on adhesion. With the guest in the lowest form that counted on either face, r²SCAN (in some cases r²SCAN+rVV10) had the right sign in 12 of 13 cases where it lowers a measured adhesion, and in 6 of 11 where it raises one (3 of 11 before we found values on oxides' faces unsound, and stopped counting them). With the guest kept on the wire's face those were 9 of 13 and 9 of 11. Most of the measurements are loose, and a bare face can be far more reactive than a real one.", "doubts": ["Some of these results are doubtful; see the notes after them."], "with_the_guest_on_the_face_of_the_wire": {"form": "in place of Ir, in the outermost plane of the face of Ir", "r²SCAN": {"site_without_the_guest": {"neighbours": "9 Ir at a mean 2.71 Å"}, "guest_to_neighbours_A": {"Ir": [2.73, 2.73, 2.73, 2.73, 2.74, 2.74, 2.75, 2.75, 2.75]}, "largest_move_of_the_host_A": 0.04, "guest_Bader_charge_e": 0.32, "change_in_work_function_eV": -0.04, "segregation_energy_eV": -0.37}, "change_in_work_of_separation_eV_per_guest": {"r²SCAN": -0.17, "PBEsol": -0.22, "RPBE": -0.21}}, "with_the_guest_on_the_face_of_the_other_material": {"form": "added, 1.9 Å beyond the outermost plane of the face of Ta", "r²SCAN": {"guest_to_neighbours_A": {"Ta": [2.56, 2.56, 2.92, 2.92]}, "largest_move_of_the_host_A": 0.08, "guest_Bader_charge_e": -0.46, "change_in_work_function_eV": -0.3}}, "notes_on_the_results": {"doubts": ["The clean Ir parts more easily within itself, so this isn't where the joint would break, and its own atoms may also gain by staying on the other face."]}}, "structure": {"about": "The lowest form at the interface, relaxed in r²SCAN, in Å, from the guest outwards. The interface is normal to z.", "cell": [[-4.078, 7.063, 0.0], [-6.797, -7.063, 0.0], [-0.947, -0.616, 22.764]], "atoms": "Cu 0.00 0.00 0.00; Ir 0.02 1.48 2.20; Ir -0.03 -1.51 -2.18; Ir 1.33 -2.32 0.06; Ir -1.41 -2.28 0.03; Ir 1.33 0.85 -2.19; Ir 2.71 0.08 0.03; Ir -1.38 0.84 -2.19; Ir -1.36 2.39 0.00; Ir -2.76 0.06 0.03; Ir 1.33 2.42 0.02; Ir -1.38 -0.71 2.31; Ir 1.43 -0.78 2.37; Ir 2.67 -1.50 -2.17; Ir -2.74 -1.50 -2.18; Ir -0.11 -3.07 2.31; Ir -0.03 3.20 -2.18; Ir 2.69 1.68 2.24; Ir -2.72 1.68 2.23; Ta 0.20 -0.52 4.58; Ir 1.33 -3.86 -2.18; Ir -0.03 -4.63 0.03; Ir -1.38 -3.86 -2.18; Ir 1.33 -0.72 -4.39; Ir -1.39 -0.72 -4.40; Ir 4.05 0.84 -2.19; Ir -0.02 1.65 -4.39; Ir 2.70 3.20 -2.18; Ir -4.10 0.85 -2.18; Ir 4.06 -0.71 2.31; Ir -4.03 -0.78 2.34; Ir -1.41 3.92 2.30; Ir 1.25 3.98 2.32; Ir -0.06 4.79 0.03; Ir -2.78 -3.15 2.30; Ta -0.31 2.36 4.53; Ir -0.03 -3.08 -4.40; Ta 2.71 0.78 4.60; Ta -2.73 0.78 4.59; Ir -2.72 -4.67 0.01; Ir 2.71 1.63 -4.40; Ta -2.18 -1.94 4.57; Ir -2.73 1.63 -4.39; Ir 2.68 4.75 0.06; Ta 0.90 -3.45 4.60; Ta 3.24 -1.95 4.57; Ir 4.05 -0.72 -4.39; Ir -2.75 -3.07 -4.40; Ir -4.11 -0.72 -4.39; Ir 1.33 3.98 -4.40; Ir -1.34 -5.52 2.22; Ir -1.39 3.99 -4.40; Ir 1.33 5.54 -2.18; Ta 2.26 3.63 4.60; Ir -0.05 0.10 -6.59; Ta -1.67 -4.71 4.58; Ta -5.24 -0.52 4.59; Ta -1.24 0.14 6.93; Ir 1.31 -2.27 -6.59; Ir -1.38 -5.42 -4.39; Ir 2.69 0.05 -6.61; Ir -1.38 -2.31 -6.61; Ir -2.75 0.05 -6.61; Ir 1.36 2.40 -6.61; Ir -1.37 -7.04 0.01; Ta 1.20 1.56 6.90; Ir -1.37 2.43 -6.64; Ta 1.74 -1.27 6.94; Ta -0.68 -2.69 6.94; Ta -1.78 2.96 6.93; Ta -3.70 -1.27 6.94; Ir 0.01 -4.66 -6.59; Ta 4.20 0.13 6.94; Ir 4.06 2.43 -6.62; Ir -0.02 4.76 -6.61; Ta 0.68 4.38 6.94; Ir 5.39 0.10 -6.59; Ir 2.67 4.80 -6.59; Ta -3.14 -4.10 6.94; Ta -0.16 -5.51 6.91; Ir -0.06 -1.43 -8.79; Ir 1.35 0.82 -8.90; Ir -1.44 0.88 -8.89; Ta 0.25 -0.57 9.24; Ir 2.69 -1.58 -8.84; Ir -2.75 -1.58 -8.84; Ir 0.07 3.18 -8.94; Ta -0.31 2.25 9.23; Ta 2.71 0.83 9.24; Ta -2.73 0.83 9.24; Ta -2.19 -1.99 9.27; Ir 1.38 -3.81 -8.88; Ir 3.99 0.88 -8.89; Ir -4.08 0.82 -8.90; Ir -1.29 -3.88 -8.94; Ir 2.74 3.26 -8.88; Ta 0.79 -3.40 9.24; Ta 3.25 -2.00 9.27; Ta 2.14 3.67 9.24; Ir 1.30 5.64 -8.79; Ta -1.67 -4.81 9.23; Ta -5.19 -0.57 9.25; Ta -0.25 0.70 -11.16; Ta 0.28 -2.18 -11.16; Ta 2.69 -0.60 -11.17; Ta -2.74 -0.60 -11.17; Ta 2.12 2.13 -11.16; Ta -0.94 3.61 -11.20; Ta -2.30 -3.45 -11.20; Ta 0.76 -4.93 -11.16; Ta 1.64 4.88 -11.16; Ta 5.19 0.70 -11.16"}, "run_times": ["relaxations with the learned potential PET-MAD, which propose the guest's sites, 3 runs (108 to 112 atoms): 82 to 158 s each on 16 vCPUs (AMD EPYC, Intel Xeon).", "r²SCAN relaxation, 12 runs (108 to 112 atoms): 135 to 2,502 s each on 8 vCPUs (AMD EPYC, Intel Xeon).", "r²SCAN single point, with a search for lower electronic states, in the DFT code, 12 runs (108 to 113 atoms): 302 to 3,361 s each on 16 vCPUs (AMD EPYC, AMD EPYC 9755, Intel Xeon).", "r²SCAN single point, with a search for lower electronic states, in the DFT code, 2 runs (108 to 112 atoms): 42 to 77 s each on one H200.", "PBEsol stresses of the perfect crystal, for its lattice, in the DFT code (1 atoms): 5 s on 16 vCPUs (AMD EPYC).", "PBEsol single point, with a search for lower electronic states, in the DFT code, 2 runs (108 atoms): 196 to 259 s each on 8 vCPUs (AMD EPYC).", "RPBE stresses of the perfect crystal, for its lattice, in the DFT code (1 atoms): 5 s on 16 vCPUs (AMD EPYC).", "RPBE single point, with a search for lower electronic states, in the DFT code, 2 runs (108 atoms): 175 to 384 s each on 8 vCPUs (AMD EPYC).", "PBEsol single point, with a search for lower electronic states, in the DFT code, 2 runs (112 atoms): 434 to 535 s each on 16 vCPUs (AMD EPYC).", "RPBE single point, with a search for lower electronic states, in the DFT code, 2 runs (112 atoms): 735 to 1,619 s each on 16 vCPUs (Intel Xeon).", "r²SCAN relaxation (112 atoms): 18 s on one H200.", "r²SCAN relaxation, 3 runs (112 to 113 atoms): 548 to 1,496 s each on 16 vCPUs (Intel Xeon).", "r²SCAN relaxation, 3 runs (112 to 113 atoms): 21 to 24 s each on one H100.", "PBEsol single point, with a search for lower electronic states, in the DFT code, 4 runs (112 to 113 atoms): 28 to 37 s each on one H100.", "RPBE single point, with a search for lower electronic states, in the DFT code, 4 runs (112 to 113 atoms): 29 to 33 s each on one H100."]}